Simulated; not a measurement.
{"formula": "NiTe6O13", "space_group": "R-3", "property": "band gap and magnetic moments under pressure", "method": {"name": "r²SCAN+U (U = 2.4 eV on Ni), from cells of slightly less and more volume with the shape and atoms relaxed, at 0 K", "program": "dft", "known_error": "In our tests of r²SCAN on nine mostly stiff crystals without moments, the gap's dE/d ln V was on average 1.0 eV from the measured one and its dE/dP 7 meV per GPa, though a soft crystal's error per GPa can be many times that, and those tests say nothing of a magnet's slopes."}, "notes": ["The slopes leave out spin–orbit coupling, which can change them.", "The remaining notes are on the crystal's structure and ground state.", "In our tests on oxides of divalent Mn or Ni, the gap in r²SCAN with a U was mostly too narrow, by up to 1.8 eV.", "r²SCAN+U can choose the wrong magnetic order, or give one to a crystal that really has none."], "caution": "Some of these results are doubtful; see the notes after them.", "values": {"gap_slope_with_pressure_meV_per_GPa": null, "gap_slope_with_log_volume_eV": null, "least_direct_gap_slope_with_log_volume_eV": 0.29, "log_moment_slope_with_log_volume": 0.01, "hydrostatic_bulk_modulus_GPa": 50.6}, "structure": {"cell": {"a": 10.181, "c": 19.047}, "sites": [["Ni", "6c", 0, 0, 0.243], ["Te", "18f", 0.0637, 0.2331, 0.9089], ["Te", "18f", 0.0829, 0.238, 0.4047], ["O", "6c", 0, 0, 0.4127], ["O", "18f", 0.0028, 0.2528, 0.5523], ["O", "18f", 0.0551, 0.1936, 0.8127], ["O", "18f", 0.0554, 0.1833, 0.0698], ["O", "18f", 0.0932, 0.8894, 0.3066]], "relaxed_in": "r²SCAN+U (U = 2.4 eV on Ni)", "starting_structure": "a measured one from the Crystallography Open Database"}, "ground_state": {"method": "r²SCAN+U", "program": "dft", "energy_above_hull_meV_per_atom": 7, "band_gap_eV": 3.43, "band_gap_with_spin_orbit_eV": 3.36, "magnetic_order": "antiferromagnetic"}, "notes_on_the_results": {"notes": ["With 2% less and more volume (steps of 0.02 in ln V), and the shape and atoms relaxed, in the same magnetic order, the pressure changes by +1.09 and −0.94 GPa, which is a bulk modulus of 50.6 GPa. Each 1% of volume changes a by 0.33% and c by 0.34%.", "The r²SCAN+U gap changes by −9 meV when squeezed and by −7 meV when stretched. Those make no single slope, as the bottom of the conduction bands moves to another k-point when stretched. The squeezed side alone gives a dE/d ln V of 0.46 eV and the stretched side −0.35, and neither counts as a result.", "The least direct gap changes by −6 meV when squeezed and by +5 meV when stretched, so its dE/d ln V is 0.29 eV and its dE/dP is −5.8 meV per GPa.", "The integral of the spin density's size, which is 0.10 μB per atom, changes by −0.02% when squeezed and by +0.03% when stretched, so d ln m/d ln V is 0.01.", "A slope of under 1 eV in the volume is within the method's error, so even its sign is unsure."]}, "run_times": {"this_property": ["r²SCAN+U relaxation in a fixed cell, 5 runs (40 atoms, 80 k-points, spin-polarised): from 2.3 min (4 steps) to 5.4 min (8 steps) on 16 vCPUs (AMD EPYC), summing to 18 min.", "r²SCAN+U single point with band energies, 3 runs (40 atoms, 80 k-points, bands at 35 k-points, spin-polarised): 89 s to 1.8 min each on 16 vCPUs (AMD EPYC), summing to 5.0 min.", "Together these used 6.1 vCPU-hours."]}}